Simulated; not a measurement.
{"formula": "SrTeS3", "space_group": "Pna2_1", "property": "effective masses", "method": {"name": "r²SCAN+rVV10 without spin–orbit coupling or phonons, as the bare bands' conductivity masses, averaged over each edge's carriers at 300 K", "program": "The DFT code and BoltzTraP2 26.3.1", "known_error": "In our tests against HSE06 with spin–orbit coupling, r²SCAN's mean masses were 8% off for the electrons of 12 semiconductors and 13% off for the holes of nine, which were mostly too light."}, "notes": ["A carrier's mass is the harmonic mean over directions.", "The distance to the next band is the least at one k-point, among the states within 0.1 eV of the edge.", "Spin–orbit coupling on its heavy atoms can change the masses markedly.", "The remaining notes are on the crystal's structure and ground state.", "The gap in r²SCAN+rVV10 is typically 20 to 30% too narrow, by our tests."], "caution": "The crystal's structure or ground state is in some doubt; see the notes after the results.", "values": {"electron_mass_mₑ": 0.67, "electron_masses_by_direction_mₑ": {"along b": 0.5, "along a": 0.5, "along c": 2.0}, "electron_density_of_states_mass_mₑ": 0.82, "effective_density_of_conduction_states_at_300_K_per_cm3": 1.9e+19, "conduction_bottom_at": "Γ", "distance_to_the_next_conduction_band_eV": 0.04, "hole_mass_mₑ": 0.51, "hole_masses_by_direction_mₑ": {"along b": 0.44, "along c": 0.51, "along a": 0.61}, "hole_density_of_states_mass_mₑ": 0.47, "effective_density_of_valence_states_at_300_K_per_cm3": 8.1e+18, "valence_top_at": "Γ", "distance_to_the_next_valence_band_eV": 0.34}, "structure": {"cell": {"a": 7.684, "b": 6.912, "c": 10.045}, "sites": [["Sr", "4a", 0.1056, 0.0414, 0], ["Te", "4a", 0.04, 0.5381, 0.214], ["S", "4a", 0.0368, 0.3576, 0.4965], ["S", "4a", 0.1714, 0.8205, 0.3036], ["S", "4a", 0.2058, 0.8431, 0.6833]], "relaxed_in": "r²SCAN+rVV10", "starting_structure": "a calculated one from the Alexandria database"}, "ground_state": {"method": "r²SCAN+rVV10", "program": "dft", "energy_above_hull_meV_per_atom": 25, "magnetic_order": "none"}, "notes_on_the_results": {"notes": ["The remaining notes are on the crystal's structure and ground state.", "The crystal lies 25 meV per atom above another structure of this formula, one built by analogy with a form of SrSnS₃, in space group P2_12_12_1."]}, "run_times": {"this_property": ["r²SCAN+rVV10 single point with band energies, 6 runs (20 atoms, 24 k-points): from 15 s (bands at 26 k-points) to 81 s (bands at 320 k-points) on 16 vCPUs (AMD EPYC), summing to 5.2 min.", "BoltzTraP2, band interpolation and Boltzmann transport (20 atoms, 6 bands, 628 irreducible k-points): 13 s on 4 vCPUs (AMD EPYC).", "Together these used 85 vCPU-minutes."]}}